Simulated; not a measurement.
{"formula": "Hf4Zr3N8", "space_group": "C2/m", "property": "electric field gradients and quadrupole couplings", "method": {"name": "r²SCAN", "program": "dft", "known_error": "In our tests on 74 crystals, 83 quadrupole couplings of various elements lay typically 10% from the measured ones, and within 25% four times in five, though small ones can be far off."}, "notes": ["The gradients are for atoms at rest. Vzz is the tensor's principal value of largest size. A coupling is the size of eQVzz/h, for the isotope's tabulated quadrupole moment Q (Stone, IAEA, INDC(NDS)-0833, 2021). A site's number counts its element's sites in the structure's order.", "Spin–orbit coupling is left out, which can move the gradients at and beside Hf. In our tests it moved some heavy elements' by next to nothing, and Bi's in Bi₂Se₃ by over half."], "caution": "Some of these results are doubtful; see the notes after them.", "values": {"sites": {"Hf1": {"Vzz_1e21_V_per_m2": -2.09, "asymmetry": 0.74, "isotope": "177Hf", "quadrupole_coupling_size_MHz": 171, "highest_NQR_line_MHz": 34.4}, "Hf2": {"Vzz_1e21_V_per_m2": -3.78, "asymmetry": 0.55, "isotope": "177Hf", "quadrupole_coupling_size_MHz": 308, "highest_NQR_line_MHz": 64.0}, "Hf3": {"Vzz_1e21_V_per_m2": -3.92, "asymmetry": 0.34, "isotope": "177Hf", "quadrupole_coupling_size_MHz": 320, "highest_NQR_line_MHz": 67.7}, "Zr1": {"Vzz_1e21_V_per_m2": -1.42, "asymmetry": 0.46, "isotope": "91Zr", "quadrupole_coupling_size_MHz": 6.03, "highest_NQR_line_MHz": 1.74}, "Zr2": {"Vzz_1e21_V_per_m2": -1.49, "asymmetry": 0.71, "isotope": "91Zr", "quadrupole_coupling_size_MHz": 6.35, "highest_NQR_line_MHz": 1.76}, "N1": {"Vzz_1e21_V_per_m2": -1.01, "asymmetry": 0.76, "Vzz_axis": "along b (towards a neighbouring Hf)", "isotope": "14N", "quadrupole_coupling_size_MHz": 0.502, "highest_NQR_line_MHz": 0.471}, "N2": {"Vzz_1e21_V_per_m2": 0.46, "asymmetry": 0.9, "Vzz_axis": "towards a neighbouring Hf", "isotope": "14N", "quadrupole_coupling_size_MHz": 0.229, "highest_NQR_line_MHz": 0.224}, "N3": {"Vzz_1e21_V_per_m2": -0.86, "asymmetry": 0.41, "Vzz_axis": "towards a neighbouring Hf", "isotope": "14N", "quadrupole_coupling_size_MHz": 0.428, "highest_NQR_line_MHz": 0.365}, "N4": {"Vzz_1e21_V_per_m2": -1.15, "asymmetry": 0.35, "Vzz_axis": "along a (towards a neighbouring Hf)", "isotope": "14N", "quadrupole_coupling_size_MHz": 0.57, "highest_NQR_line_MHz": 0.478}}}, "structure": {"cell": {"a": 9.056, "b": 9.059, "c": 6.398, "beta": 134.91}, "sites": [["Hf", "2a", 0, 0, 0], ["Hf", "2c", 0, 0, 0.5], ["Hf", "4e", 0.25, 0.25, 0], ["Zr", "2d", 0, 0.5, 0.5], ["Zr", "4f", 0.25, 0.25, 0.5], ["N", "4g", 0, 0.2399, 0], ["N", "4h", 0, 0.2471, 0.5], ["N", "4i", 0.2369, 0, 0.4785], ["N", "4i", 0.2381, 0, 0.9957]], "relaxed_in": "r²SCAN", "starting_structure": "a calculated one from the Alexandria database"}, "ground_state": {"method": "r²SCAN", "program": "dft", "energy_above_hull_meV_per_atom": 32, "magnetic_order": "none"}, "notes_on_the_results": {"notes": ["By Löwdin's projections, N1's p orbital along the axis of Vzz holds 1.44 electrons, and the two across it 1.41 each on average; N3's p orbital along the axis of Vzz holds 1.44 electrons, and the two across it 1.41 each on average; N4's p orbital along the axis of Vzz holds 1.44 electrons, and the two across it 1.41 each on average. These counts move charge from anions to cations, so they compare only between sites with like neighbours, and to about 0.03 electron. In our tests an imbalance of under 0.2 electron followed the gradient poorly.", "At Hf1, Hf2, Hf3, Zr1 and Zr2, a coarser mesh of k-points may change the gradient by up to a quarter, or by 0.04 × 10²¹ V/m² where it is small.", "Where the asymmetry is near 1, Vzz's sign and axis say little."]}, "run_times": {"this_property": ["r²SCAN single point with electric field gradients, 2 runs (15 atoms): 16 s (8×8×8 k-mesh) and 24 s (10×10×10 k-mesh) on 16 vCPUs (AMD EPYC).", "r²SCAN single point (15 atoms, 8×8×8 k-mesh): 18 s on 16 vCPUs (AMD EPYC).", "Together these used 15 vCPU-minutes."]}}